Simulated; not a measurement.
{"formula": "ZnTa2O6", "space_group": "Pbcn", "property": "electric field gradients and quadrupole couplings", "method": {"name": "r²SCAN", "program": "dft", "known_error": "In our tests on 74 crystals, 83 quadrupole couplings of various elements lay typically 10% from the measured ones, and within 25% four times in five, though small ones can be far off."}, "notes": ["The gradients are for atoms at rest. Vzz is the tensor's principal value of largest size. A coupling is the size of eQVzz/h, for the isotope's tabulated quadrupole moment Q (Stone, IAEA, INDC(NDS)-0833, 2021). A site's number counts its element's sites in the structure's order.", "Spin–orbit coupling is left out, which can move the gradients at and beside Ta. In our tests it moved some heavy elements' by next to nothing, and Bi's in Bi₂Se₃ by over half.", "The remaining notes are on the crystal's structure and ground state.", "In a wide-gap oxide of Ti, V, Nb, Ta, Mo or W, the gap in r²SCAN is typically 0 to 15% below the measured edge of absorption, by our tests."], "caution": "Some of these results are doubtful; see the notes after them.", "structure": {"cell": {"a": 4.707, "b": 17.119, "c": 5.059}, "sites": [["Zn", "4c", 0, 0.1022, 0.25], ["Ta", "4c", 0, 0.444, 0.25], ["Ta", "4c", 0, 0.7802, 0.25], ["O", "8d", 0.2188, 0.4646, 0.5719], ["O", "8d", 0.2299, 0.1286, 0.5987], ["O", "8d", 0.239, 0.2106, 0.0738]], "relaxed_in": "r²SCAN", "starting_structure": "a measured one from the Crystallography Open Database"}, "values": {"sites": {"Zn": {"Vzz_1e21_V_per_m2": -3.46, "asymmetry": 0.53, "Vzz_axis": "at 36° to its shortest bond (to O)", "isotope": "67Zn", "quadrupole_coupling_size_MHz": 10.2, "highest_NQR_line_MHz": 2.92}, "Ta1": {"Vzz_1e21_V_per_m2": 12.4, "asymmetry": 0.98, "isotope": "181Ta", "quadrupole_coupling_size_MHz": 951, "highest_NQR_line_MHz": 183}, "Ta2": {"Vzz_1e21_V_per_m2": -13.5, "asymmetry": 0.63, "isotope": "181Ta", "quadrupole_coupling_size_MHz": 1035, "highest_NQR_line_MHz": 213}, "O1": {"Vzz_1e21_V_per_m2": 3.82, "asymmetry": 0.79, "isotope": "17O", "quadrupole_coupling_size_MHz": 2.37, "highest_NQR_line_MHz": 0.648}, "O2": {"Vzz_1e21_V_per_m2": -3.54, "asymmetry": 0.17, "isotope": "17O", "quadrupole_coupling_size_MHz": 2.19, "highest_NQR_line_MHz": 0.653}, "O3": {"Vzz_1e21_V_per_m2": -2.19, "asymmetry": 0.62, "isotope": "17O", "quadrupole_coupling_size_MHz": 1.35, "highest_NQR_line_MHz": 0.382}}}, "ground_state": {"method": "r²SCAN", "program": "dft", "energy_above_hull_meV_per_atom": 0, "magnetic_order": "none"}, "notes_on_the_results": {"notes": ["Where the asymmetry is near 1, Vzz's sign and axis say little."]}, "run_times": {"this_property": ["r²SCAN single point with electric field gradients (36 atoms, 112 k-points): 8 s on 16 vCPUs (AMD EPYC)."]}}